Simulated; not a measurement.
{"formula": "Cs3Ce3PaSe8", "space_group": "R-3m", "property": "magnetic ground state among collinear orders", "method": {"name": "r²SCAN+rVV10", "program": "dft", "known_error": "On compounds of Ce, Yb and the actinides in our tests, it told rightly whether a magnet has a net moment or is an antiferromagnet in 29 of 41, and gave moments to 30 of 43 that have no magnetic order. Its competing phases and elements may have used any of our builds. Put on one zero, their energies agreed within 0.13 meV per atom in nine of ten, but about one magnetic run in fifty ended in another state."}, "notes": ["The moments are spins alone, and a site's is that within a sphere whose radius is about 0.4 of its atom's shortest bond.", "Few compounds of Pa have been made, so a missing competing phase is likelier than usual.", "r²SCAN leaves the 4f electron of trivalent Ce at the Fermi level, which can make an insulator a metal. A partly filled 4f shell has several states in r²SCAN, and a calculation can end in one that is up to 0.1 eV per atom above the lowest.", "A partly filled 5f shell has several states in r²SCAN, and a calculation can end in one that is up to 0.1 eV per atom above the lowest, with another gap and another ranking of the magnetic orders.", "The moments on protactinium are the spins alone, without the orbital moment, which opposes the spin and is usually as large or larger. The real moments on protactinium, and their order, may be quite different, or they may vanish.", "r²SCAN puts the filled 5f levels of protactinium too high and the empty ones too low, so the real gap may be much wider than r²SCAN's.", "The moment on Ce is the spin alone, without the orbital moment, which opposes the spin and is usually larger."], "caution": "Some of these results are doubtful; see the notes after them.", "values": {"magnetic_order": "ferrimagnetic", "kind_of_order_is_decided_in_this_method": false, "net_moment_μB_per_formula_unit": 2.0, "magnetisation_T": 0.042, "site_moments_μB": {"Ce": 1.01, "Pa": -0.97}, "list_of_orders_from_another_structure_or_filling": [{"order": "spins opposed in 2/3 of the Ce–Ce pairs at 4.35 Å, 2/3 at 8.79 Å and 1/3 of the Ce–Pa pairs at 4.35 Å", "energy_meV_per_magnetic_atom": -0.4}, {"order": "spins opposed in none of the Ce–Ce pairs at 4.35 Å, all at 8.79 Å and all of the Ce–Pa pairs at 4.35 Å", "energy_meV_per_magnetic_atom": -0.4}, {"order": "spins opposed in 1/3 of the Ce–Ce pairs at 4.35 Å, 5/6 at 8.79 Å and 1/3 of the Ce–Pa pairs at 4.35 Å", "energy_meV_per_magnetic_atom": -0.3}, {"order": "parallel spins", "energy_meV_per_magnetic_atom": 0}, {"order": "the ground state's order (spins opposed in none of the Ce–Ce pairs at 4.35 Å, none at 8.79 Å and all of the Ce–Pa pairs at 4.35 Å)", "energy_meV_per_magnetic_atom": 151}]}, "structure": {"cell": {"a": 8.696, "c": 25.26}, "sites": [["Cs", "9d", 0.5, 0, 0.5], ["Ce", "9e", 0.5, 0, 0], ["Pa", "3a", 0, 0, 0], ["Se", "6c", 0, 0, 0.27], ["Se", "18h", 0.1608, 0.8392, 0.0619]], "relaxed_in": "r²SCAN+rVV10", "starting_structure": "a calculated one from the Alexandria database"}, "ground_state": {"method": "r²SCAN+rVV10", "program": "dft", "energy_above_hull_meV_per_atom": 11}, "notes_on_the_results": {"notes": ["By their coarse meshes of k-points, the list's energies can be several meV off.", "The runs in the list of orders had another structure, spin state or filling of the orbitals than the ground state, so their energies don't measure the coupling of its spins.", "The magnetic order is undecided, since the lowest states are too close to rank with confidence. One of them has a net moment of 1.0 μB per formula unit, and the values are for another. Spins are opposed in all of the Ce–Pa pairs at 4.35 Å.", "This is the lowest state found from ten collinear starts. The list's distances and energies, per Ce or Pa atom, are from rougher runs with fewer k-points, on the structure relaxed from parallel spins. With the full k-points, and relaxed only where that promised a gain, this state lies 0.1 meV per Ce or Pa atom below parallel spins. The order that is lowest in the list has no final run to set against this one, so the pattern of the opposed spins is in doubt. In the rougher runs, an opposed order at −0.4 meV per Ce or Pa atom has a gap in r²SCAN+rVV10 that is 0.10 eV wider than parallel spins'. The list leaves out further states, from −0.3 up.", "Its bands and formation energy have no values with spin–orbit coupling, since the further runs for that didn't find the crystal's magnetic state again.", "The sizes of their spin moments in μB with the coupling, and in brackets without it, are: Ce 1.00 (1.02), Pa 0.86 (0.88), net 3.90 (4.00) per formula unit."]}}